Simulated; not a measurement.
{"formula": "Ho2O2(SO4)", "space_group": "C2/c", "property": "phonon spectrum", "method": {"name": "harmonic phonons by finite displacements in r²SCAN", "program": "Our DFT code for the forces and phonopy 4.13 for the interpolation, with our own scripts for the force constants and sums", "known_error": "In our tests of r²SCAN on insulators without moments, the highest optical frequency at Γ, without any longitudinal shift, was typically 1.3% from the measured one (91 crystals) and the entropy at 298 K 1.2% (62), with nine in ten within about 6 and 4%, but one soft polar mode was 30% too low."}, "notes": ["The force constants are from frozen waves at 6 distinct wavevectors, on a superlattice that is at least 8 Å across.", "The LO–TO splitting is from Born charges and ε∞ found by perturbation theory in our DFT code with r²SCAN.", "The optical frequencies at Γ are without the shift of the longitudinal modes.", "On a superlattice under 10 Å across the displacements may be off by 5% or more, since it has few of the long waves on which they rest.", "The sums over the modes are given whether or not the crystal survives to each temperature, and leave out anharmonicity and thermal expansion.", "The sums also lack the part of the 4f electrons that are held in the core.", "An instability between the calculated wavevectors could be missed, as could a weak one to a uniform strain.", "The Debye temperature is that of a Debye spectrum with the same mean frequency, and can lie far from the usual one, which rests on the sound waves.", "The dispersion's lines are in the reciprocal axes of the conventional cell, and run from Γ up to the wave that doubles the primitive cell. A point with * is interpolated, which is least sure for the lowest branches, and can make a real mode imaginary. At ζ = 0 the longitudinal modes have their shift for that direction. On a superlattice under 10 Å across, a low mode with * can be off by half or more, as one was in our test of HfVGe.", "Wavevectors q are in the reciprocal axes of the conventional cell.", "Our tests of these vibrations against measurement had no crystal with a partly filled 4f shell in the core.", "The remaining notes are on the crystal's structure and ground state.", "Ho is calculated as trivalent, with its 4f electrons held in the core, so their moment and levels are left out. Its PAW file is pslibrary's, regenerated with an added f projector that was set by agreement with VASP.", "The gap in r²SCAN is usually too narrow, but the 4f levels that are left out, above all Pr's and Tb's, can really lie inside a wide gap, and make the real one narrower still."], "structure": {"cell": {"a": 13.266, "b": 4.13, "c": 7.959, "beta": 108.04}, "sites": [["Ho", "8f", 0.1718, 0.0098, 0.0847], ["S", "4e", 0, 0.4449, 0.25], ["O", "8f", 0.0003, 0.2313, 0.4007], ["O", "8f", 0.0957, 0.3537, 0.7989], ["O", "8f", 0.245, 0.4801, 0.6229]], "relaxed_in": "r²SCAN", "starting_structure": "a calculated one from the Open Quantum Materials Database"}, "values": {"has_imaginary_modes": false, "highest_frequency_cm-1": 1244, "optical_frequencies_at_gamma_cm-1": [77, 94, 102, 110, 127, 131, 131, 133, 163, 172, 173, 176, 177, 193, 194, 198, 198, 205, 219, 223, 274, 325, 359, 370, 387, 415, 423, 456, 473, 483, 491, 496, 498, 504, 511, 536, 551, 598, 601, 610, 643, 647, 650, 995, 1007, 1050, 1118, 1120, 1145, 1180, 1181], "highest_longitudinal_frequency_at_gamma_cm-1": 1243, "frequencies_at_zone_boundary_cm-1": {"q = (1, 0, 0)": [47, 52, 81, 99, 100, 107, 114, 115, 117, 130, 134, 135, 167, 174, 176, 193, 197, 197, 199, 205, 206, 224, 246, 273, 331, 363, 364, 376, 429, 430, 460, 475, 490, 490, 502, 503, 505, 519, 550, 558, 598, 603, 610, 641, 649, 665, 995, 1007, 1050, 1119, 1122, 1145, 1179, 1243], "q = (0, 0, 1/2)": [53, 53, 70, 70, 96, 96, 125, 125, 149, 149, 154, 154, 164, 164, 169, 169, 188, 188, 191, 191, 206, 206, 258, 258, 343, 343, 395, 395, 447, 447, 476, 476, 492, 492, 495, 495, 514, 514, 544, 544, 600, 600, 637, 637, 648, 648, 1001, 1001, 1114, 1114, 1133, 1133, 1186, 1186], "q = (1, 0, 1/2)": [56, 56, 76, 76, 95, 95, 125, 125, 141, 141, 154, 154, 169, 169, 174, 174, 190, 190, 193, 193, 206, 206, 260, 260, 341, 341, 399, 399, 453, 453, 476, 476, 482, 482, 494, 494, 502, 502, 539, 539, 600, 600, 635, 635, 656, 656, 1001, 1001, 1101, 1101, 1129, 1129, 1200, 1200], "q = (1/2, 1/2, 0)": [85, 97, 100, 102, 108, 113, 117, 131, 144, 151, 152, 169, 173, 179, 183, 185, 191, 197, 200, 207, 211, 221, 227, 269, 341, 342, 345, 350, 413, 415, 436, 443, 446, 474, 488, 500, 538, 540, 590, 593, 622, 626, 631, 632, 648, 649, 991, 1011, 1080, 1096, 1138, 1174, 1175, 1194], "q = (1/2, 1/2, 1/2)": [92, 95, 98, 103, 106, 114, 122, 127, 145, 148, 150, 162, 178, 181, 182, 190, 193, 194, 203, 205, 216, 220, 244, 247, 346, 349, 350, 354, 404, 408, 425, 430, 456, 461, 491, 492, 568, 571, 575, 575, 622, 624, 634, 635, 649, 649, 999, 999, 1086, 1086, 1166, 1171, 1174, 1177]}, "dispersion_cm-1": {"(ζ, 0, 0)": {"ζ = 0": [0, 0, 0, 77, 94, 103, 110, 127, 131, 131, 133, 163, 172, 176, 177, 193, 194, 198, 198, 205, 212, 219, 247, 274, 325, 359, 371, 387, 423, 434, 456, 473, 483, 491, 496, 504, 511, 536, 549, 551, 598, 601, 610, 643, 647, 666, 995, 1007, 1050, 1118, 1120, 1145, 1180, 1244], "ζ = 1/2*": [31, 35, 64, 80, 89, 103, 110, 122, 127, 133, 136, 160, 161, 171, 184, 191, 195, 196, 197, 207, 211, 221, 247, 274, 327, 361, 367, 381, 426, 432, 458, 477, 486, 486, 500, 503, 508, 533, 550, 551, 598, 602, 610, 643, 648, 666, 995, 1007, 1050, 1118, 1121, 1146, 1179, 1243], "ζ = 1": [47, 52, 81, 99, 100, 107, 114, 115, 117, 130, 134, 135, 167, 174, 176, 193, 197, 197, 199, 205, 206, 224, 246, 273, 331, 363, 364, 376, 429, 430, 460, 475, 490, 490, 502, 503, 505, 519, 550, 558, 598, 603, 610, 641, 649, 665, 995, 1007, 1050, 1119, 1122, 1145, 1179, 1243]}, "(0, ζ, 0)": {"ζ = 0": [0, 0, 0, 83, 94, 102, 110, 127, 131, 133, 153, 163, 172, 173, 176, 182, 194, 194, 198, 198, 205, 219, 223, 274, 359, 370, 376, 387, 415, 456, 473, 483, 490, 496, 498, 504, 511, 513, 536, 553, 601, 610, 624, 643, 647, 650, 998, 1007, 1050, 1120, 1145, 1180, 1181, 1182], "ζ = 1/2*": [82, 98, 100, 105, 109, 113, 121, 127, 135, 151, 161, 168, 175, 180, 183, 183, 190, 195, 204, 206, 212, 220, 225, 269, 341, 344, 344, 348, 412, 417, 436, 443, 446, 475, 488, 500, 535, 543, 590, 592, 622, 626, 631, 632, 647, 650, 991, 1011, 1080, 1096, 1137, 1173, 1178, 1192], "ζ = 1": [47, 52, 81, 99, 100, 107, 114, 115, 117, 130, 134, 135, 167, 174, 176, 193, 197, 197, 199, 205, 206, 224, 246, 273, 331, 363, 364, 376, 429, 430, 460, 475, 490, 490, 502, 503, 505, 519, 550, 558, 598, 603, 610, 641, 649, 665, 995, 1007, 1050, 1119, 1122, 1145, 1179, 1243]}, "(0, 0, ζ)": {"ζ = 0": [0, 0, 0, 77, 94, 106, 110, 127, 131, 131, 157, 163, 172, 176, 177, 182, 193, 194, 198, 198, 205, 222, 227, 274, 325, 359, 387, 406, 423, 456, 473, 483, 489, 491, 496, 504, 511, 518, 536, 551, 598, 601, 626, 643, 647, 651, 995, 1007, 1109, 1118, 1120, 1145, 1180, 1192], "ζ = 1/4*": [26, 37, 57, 73, 93, 99, 118, 129, 135, 137, 160, 162, 164, 170, 180, 182, 182, 186, 193, 197, 202, 218, 240, 270, 330, 354, 389, 402, 431, 457, 475, 481, 488, 489, 496, 501, 506, 529, 531, 550, 599, 601, 630, 644, 646, 650, 997, 1005, 1111, 1117, 1123, 1141, 1182, 1190], "ζ = 1/2": [53, 53, 70, 70, 96, 96, 125, 125, 149, 149, 154, 154, 164, 164, 169, 169, 188, 188, 191, 191, 206, 206, 258, 258, 343, 343, 395, 395, 447, 447, 476, 476, 492, 492, 495, 495, 514, 514, 544, 544, 600, 600, 637, 637, 648, 648, 1001, 1001, 1114, 1114, 1133, 1133, 1186, 1186]}}, "density_of_states": {"bin_width_cm-1": 100, "percent_of_modes": [8, 27, 10, 7, 15, 8, 11, 0, 0, 2, 4, 8, 1]}, "mean_frequency_cm-1": 440, "mean_frequency_by_element_cm-1": {"Ho": 136, "S": 701, "O": 498}, "debye_temperature_of_the_mean_frequency_K": 844, "widest_gap_cm-1": 325, "branch_groups": [{"branches": 24, "range_cm-1": [0, 274], "kinetic_energy_percent": {"Ho": 49, "O": 43}}, {"branches": 22, "range_cm-1": [325, 666], "kinetic_energy_percent": {"O": 92}}, {"branches": 2, "range_cm-1": [991, 1011], "kinetic_energy_percent": {"O": 98}}, {"branches": 6, "range_cm-1": [1050, 1244], "kinetic_energy_percent": {"O": 57, "S": 43}}], "zero_point_energy_meV_per_atom": 81.8, "vibrational_free_energy_meV_per_atom": {"50 K": 82, "100 K": 80, "200 K": 71, "298 K": 55, "600 K": -28, "1000 K": -190}, "vibrational_entropy_J_per_K_mol_atoms": {"50 K": 1.4, "100 K": 5.1, "200 K": 12.6, "298 K": 18.9, "600 K": 32.8, "1000 K": 44.5}, "isochoric_heat_capacity_J_per_K_mol_atoms": {"50 K": 3.2, "100 K": 7.9, "200 K": 13.9, "298 K": 17.4, "600 K": 22.0, "1000 K": 23.7}, "isochoric_specific_heat_at_298_K_J_per_g_K": 0.341, "mean_on_site_force_constant_N_per_m": {"Ho": 226, "S": 1266, "O": 316}, "rms_displacement_along_one_axis_at_298_K_Å": {"Ho": 0.069, "S": 0.068, "O": 0.088}, "rms_displacement_along_one_axis_at_0_K_Å": {"Ho": 0.03, "S": 0.039, "O": 0.056}, "rms_displacement_by_axis_at_298_K_Å": {"Ho": {"a": 0.075, "b": 0.066, "c": 0.067}, "S": {"a": 0.073, "b": 0.064, "c": 0.068}, "O": {"a": 0.093, "b": 0.085, "c": 0.084}}}, "ground_state": {"method": "r²SCAN", "program": "our DFT code", "energy_above_hull_meV_per_atom": 0, "magnetic_order_without_4f_moments": "none"}, "notes_on_the_results": {"notes": ["The zone's boundary is listed only where a wave doubles the cell. The softest mode there has 92% of its kinetic energy on Ho, and moves the atoms mostly along b."]}, "run_times": {"this_property": ["Our DFT code, r²SCAN single point, 29 runs (18 atoms, 64 k-points): 23 to 32 s each on 4 vCPUs (AMD EPYC), summing to 13 min.", "Our DFT code, r²SCAN single point, 96 runs (36 atoms, 32 k-points): 14 to 31 s each on 16 vCPUs, summing to 30 min.", "Our DFT code, r²SCAN DFPT permittivity and Born charges with their ground state (18 atoms, 60 k-points): 84 s on 16 vCPUs (AMD EPYC).", "phonopy, phonon spectrum and thermal properties from given force constants (18 atoms): 24 s on 4 vCPUs (Intel Xeon).", "phonopy, phonon density of states from given force constants (18 atoms): 11 s on 4 vCPUs (Intel Xeon).", "phonopy, phonon dispersion from given force constants (18 atoms): 2 s on 4 vCPUs (Intel Xeon).", "Together these used 9.1 vCPU-hours."]}}